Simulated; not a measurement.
{"formula": "Na2NiGaO4", "space_group": "P2/m", "property": "band gap", "method": {"name": "HSE06, without phonons or spin–orbit coupling", "program": "dft", "known_error": "In our tests on 44 magnetic insulators of 3d metals, HSE06 missed the measured gap, mostly an edge of absorption, by 0.7 eV on average, and was usually too wide."}, "notes": ["The least direct gap is taken within one spin.", "HSE06's band edges were sought on its k-mesh, at points where the ground state's bands lie at or near their edges, and where its own levels pointed to a narrower gap. So a place that symmetry doesn't fix is usually taken from those bands, and is only rough.", "HSE06 can hold up moments and open a false gap in a compound that is really a metal, as many with one d electron or a mixed valence are.", "Coordinates of k are in the reciprocal axes of the conventional cell.", "The remaining notes are on the crystal's structure and ground state.", "r²SCAN+U can choose the wrong magnetic order, or give one to a crystal that really has none."], "caution": "The crystal's structure or ground state is in some doubt; see the notes after the results.", "values": {"band_gap_eV": 1.92, "gap_type": "indirect", "valence_top_at": "Γ", "conduction_bottom_at": "near k = (0.5, 0.27, 0)", "least_direct_gap_eV": 2.15, "least_direct_gap_at": "near k = (0.5, 0.32, 0)", "sizes_of_the_largest_moments_within_atomic_spheres_μB": {"Ni": 0.9}}, "structure": {"cell": {"a": 5.266, "b": 2.893, "c": 5.61, "beta": 109.85}, "sites": [["Na", "1a", 0, 0, 0], ["Na", "1e", 0.5, 0.5, 0], ["Ni", "1f", 0, 0.5, 0.5], ["Ga", "1g", 0.5, 0, 0.5], ["O", "2m", 0.2198, 0, 0.6885], ["O", "2n", 0.2801, 0.5, 0.2928]], "relaxed_in": "r²SCAN+U (U = 2.4 eV on Ni)", "starting_structure": "a calculated one from the Alexandria database"}, "ground_state": {"method": "r²SCAN+U", "program": "dft", "energy_above_hull_meV_per_atom": 21, "band_gap_eV": 0.38, "magnetic_order": "ferromagnetic", "kind_of_order_is_decided_in_this_method": false}, "notes_on_the_results": {"notes": ["Both edges belong to the majority spin.", "The remaining notes are on the crystal's structure and ground state.", "The magnetic order is undecided, since the lowest states are too close to rank with confidence.", "The gap depends on the order: in r²SCAN+U and on the same k-points, another state, with opposed spins and no net moment, has a gap that is 0.09 eV wider."]}, "run_times": {"this_property": ["HSE06 single point with band energies (8 atoms, 96 k-points, bands at 4 k-points, spin-polarised): 21 s on 16 vCPUs (Intel Xeon)."]}}